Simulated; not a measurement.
{"formula": "C18H13NO4", "space_group": "P-1", "property": "Bader charges", "method": {"name": "r²SCAN+rVV10, with Bader's analysis of the density", "program": "our DFT code", "known_error": "In our tests on over 100 crystals, our DFT code's and VASP's mean charges of an element differed by 0.01 e in the median, and by about 0.3 e at most, in perchlorates, where our DFT code's match a calculation with all the electrons."}, "notes": ["Sites are numbered by element in the order of the structure's list, and are given only where an element's atoms differ by 0.05 e or more.", "A Bader charge is not an oxidation state: in a salt it's usually smaller, and in an alloy it also counts how the atoms share the space.", "Our own script averages the atoms' charges, and gives any maximum of the density on a bond between two like atoms of a non-metal or metalloid to those atoms.", "The remaining notes are on the crystal's structure and ground state.", "In a crystal of molecules, the gap in r²SCAN+rVV10 was typically 35 to 45% narrower than by G₀W₀ in our tests."], "structure": {"cell": {"a": 7.185, "b": 9.555, "c": 10.394, "alpha": 73.98, "beta": 83.62, "gamma": 75.84}, "sites": [["C", "2i", 0.0145, 0.0536, 0.1681], ["C", "2i", 0.0526, 0.821, 0.9328], ["C", "2i", 0.0701, 0.6119, 0.0886], ["C", "2i", 0.1004, 0.0498, 0.7928], ["C", "2i", 0.2027, 0.789, 0.5433], ["C", "2i", 0.2241, 0.7958, 0.9964], ["C", "2i", 0.2317, 0.6576, 0.0982], ["C", "2i", 0.2289, 0.6284, 0.5466], ["C", "2i", 0.275, 0.0271, 0.8521], ["C", "2i", 0.2653, 0.3109, 0.5089], ["C", "2i", 0.2983, 0.4376, 0.4137], ["C", "2i", 0.2959, 0.1793, 0.4681], ["C", "2i", 0.3386, 0.9006, 0.9542], ["C", "2i", 0.3466, 0.6746, 0.3056], ["C", "2i", 0.3569, 0.4332, 0.2821], ["C", "2i", 0.3552, 0.1741, 0.3371], ["C", "2i", 0.3823, 0.5837, 0.1987], ["C", "2i", 0.3838, 0.3031, 0.242], ["H", "2i", 0.0166, 0.5153, 0.144], ["H", "2i", 0.0512, 0.1521, 0.7165], ["H", "2i", 0.1517, 0.0348, 0.2107], ["H", "2i", 0.116, 0.8627, 0.4609], ["H", "2i", 0.1362, 0.8039, 0.6394], ["H", "2i", 0.2225, 0.3132, 0.6112], ["H", "2i", 0.2756, 0.0785, 0.5422], ["H", "2i", 0.3424, 0.8187, 0.5282], ["H", "2i", 0.3606, 0.1106, 0.8186], ["H", "2i", 0.3391, 0.4628, 0.8032], ["H", "2i", 0.3826, 0.069, 0.3098], ["H", "2i", 0.4272, 0.3031, 0.1388], ["H", "2i", 0.4728, 0.8829, 1.001], ["O", "2i", 0.0409, 0.2917, 0.0113], ["O", "2i", 0.2042, 0.5337, 0.6497], ["O", "2i", 0.3708, 0.7987, 0.2892], ["O", "2i", 0.4368, 0.4134, 0.8689], ["N", "2i", 0.283, 0.5848, 0.4277]], "relaxed_in": "r²SCAN+rVV10", "starting_structure": "a measured one from the Crystallography Open Database"}, "values": {"mean_charges_e": {"C": 0.25, "H": 0.12, "O": -1.18, "N": -1.29}, "charges_of_unlike_sites_e": {"C1": 0.01, "C2": 0.43, "C3": 0.44, "C4": -0.04, "C5": -0.04, "C6": 0.0, "C7": 0.02, "C8": 1.44, "C9": -0.04, "C10": 0.01, "C11": 0.27, "C12": -0.05, "C13": -0.01, "C14": 1.45, "C15": -0.03, "C16": -0.04, "C17": 0.61, "C18": -0.01, "H1": 0.14, "H2": 0.02, "H3": 0.09, "H4": 0.06, "H5": 0.07, "H6": 0.1, "H7": 0.06, "H8": 0.09, "H9": 0.08, "H10": 0.61, "H11": 0.07, "H12": 0.11, "H13": 0.08, "O1": -1.15, "O2": -1.23, "O3": -1.21, "O4": -1.13}, "mean_basin_volumes_Å3": {"C": 9.6, "H": 5.9, "O": 16.9, "N": 12.0}}, "ground_state": {"method": "r²SCAN+rVV10", "program": "our DFT code", "energy_above_hull_meV_per_atom": 229, "magnetic_order": "none"}, "notes_on_the_results": {"notes": ["The remaining notes are on the crystal's structure and ground state.", "Its volume ends 8% smaller than in the measured structure from which it began. The calculation leaves out thermal and zero-point expansion."]}, "run_times": {"this_property": ["Our DFT code, r²SCAN+rVV10 single point with Bader charges (72 atoms, 72 k-points): 58 s on 16 vCPUs (Intel Xeon)."]}}